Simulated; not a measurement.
{"formula": "VCoSi", "space_group": "P2_1/m", "property": "magnetic ground state among collinear orders", "method": {"name": "r²SCAN", "program": "dft", "known_error": "On metals of V to Ni other than oxides and halides in our tests, it told rightly whether a magnet has a net moment or is an antiferromagnet in 82 of 96, made strong magnets' net moments 14% too large on average, and gave moments to 13 of 22 that have no magnetic order. Its competing phases and elements may have used any of our builds. Put on one zero, their energies agreed within 0.13 meV per atom in nine of ten, but about one magnetic run in fifty ended in another state."}, "notes": ["The moments are spins alone, and a site's is that within a sphere whose radius is about 0.4 of its atom's shortest bond.", "A label such as V1 counts that element's sites, in the structure's order.", "r²SCAN puts the magnetic metals Cr, Fe and Co too low in energy beside many of their compounds, so one that has been made can seem unstable, most of all where that element is among its competing phases.", "Plain r²SCAN's moments in the antiferromagnetic metals that we tested were about right where the measured ones are large, but 1 to 2 μB too high where those are about 2 μB or less. Plain r²SCAN also gives moments, small or large, to many metals that have no magnetic order."], "caution": "Some of these results are doubtful; see the notes after them.", "structure": {"cell": {"a": 5.933, "b": 3.547, "c": 10.161, "beta": 90.34}, "sites": [["V", "2e", 0.0147, 0.25, 0.2047], ["V", "2e", 0.5259, 0.25, 0.1218], ["V", "2e", 0.6598, 0.25, 0.4207], ["Co", "2e", 0.0087, 0.25, 0.5899], ["Co", "2e", 0.1418, 0.25, 0.9596], ["Co", "2e", 0.6405, 0.25, 0.705], ["Si", "2e", 0.2356, 0.25, 0.4122], ["Si", "2e", 0.2711, 0.25, 0.7498], ["Si", "2e", 0.7642, 0.25, 0.9181]], "relaxed_in": "r²SCAN", "starting_structure": "a calculated one from the Alexandria database"}, "values": {"magnetic_order": "antiferromagnetic", "kind_of_order_is_decided_in_this_method": true, "net_moment_μB_per_formula_unit": 0.0, "site_moments_μB": {"V1": [0.22, -0.22], "V2": [0.88, -0.88], "V3": [1.0, -1.0], "Co1": [0.37, -0.37], "Co2": [0.12, -0.12], "Co3": [0.44, -0.44], "Si2": [0.04, -0.04]}, "list_of_orders": [{"order": "spins opposed in none of the Co1–Co3 pairs at 2.49 Å, all of the Co1–Co1 pairs at 2.55 Å and all of the V2–V2 pairs at 3.00 Å (0.8 μB on only 2/3 of the V)", "energy_meV_per_magnetic_atom": -24}, {"order": "spins opposed in all of the Co1–Co3 pairs at 2.49 Å, none of the Co1–Co1 pairs at 2.55 Å, all of the Co1–V1 pairs at 2.72 Å, all of the Co2–V2 pairs at 2.75 Å, all of the V2–V2 pairs at 3.00 Å and all of the Co1–V1 pairs at 3.91 Å", "energy_meV_per_magnetic_atom": -24}, {"order": "spins opposed in none of the Co1–Co3 pairs at 2.49 Å and all of the Co1–Co1 pairs at 2.55 Å (1.0 μB on only 1/3 of the V)", "energy_meV_per_magnetic_atom": -17.7}, {"order": "spins opposed in none of the Co1–Co3 pairs at 2.49 Å, none of the Co1–Co1 pairs at 2.55 Å, all of the Co1–V1 pairs at 2.72 Å, all of the Co2–V2 pairs at 2.75 Å, none of the V2–V2 pairs at 3.00 Å and all of the Co1–V1 pairs at 3.91 Å (0.3 to 0.7 μB on only 2/3 of the V)", "energy_meV_per_magnetic_atom": 0}]}, "ground_state": {"method": "r²SCAN", "program": "dft", "energy_above_hull_meV_per_atom": 30}, "notes_on_the_results": {"notes": ["By their coarse meshes of k-points, the list's energies can be several meV off.", "The crystal lies 30 meV per atom above another structure of this formula, a measured one (COD 8102916) in space group Pnma.", "Spins are opposed in all of the V2–V2 pairs at 3.06 Å and in all of the V3–V3 pairs at 3.06 Å. The spins form alternating (010) layers, 1.8 Å apart.", "This is the lowest state found from 56 collinear starts. The list's distances and energies, per magnetic atom, are from rougher runs with fewer k-points, on the structure relaxed from parallel spins. The order that ends lowest has none of Co1–Co3 at 2.49 Å, all of Co1–Co1 at 2.55 Å, none of Co1–V1 at 2.72 Å, all of V2–V2 at 3.00 Å and all of Co1–V1 at 3.91 Å opposed. With the two compared states relaxed and with the full k-points, this state lies 31 meV per magnetic atom below the state that parallel spins led to. Some spins of a parallel start turned over by themselves, so there is no relaxed parallel state to compare with. The list leaves out further states, from −17.7 up. The atoms that count as magnetic here are 2/3 of the V."]}}